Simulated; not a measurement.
{"material": "amorphous Ba₀.₇B₀.₃O₁.₁₅ on Si", "family": "amorphous insulators on silicon, germanium and other cubic channels", "design": {"channel": "Si", "host": "Ba", "guest": "B", "share": 0.3, "nitrogen": 0}, "what": "one periodic stack of amorphous Ba₀.₇B₀.₃O₁.₁₅ and Si(001), with two interfaces", "formula": "Ba37B16O77Si88", "method": "A stack is periodic, with two abrupt interfaces on Si(001), and has no native oxide, interlayer, hydrogen or fixed charge. The insulator has just enough extra anions to take the electrons of the faces' cut bonds. The insulator was melted and quenched between the faces by the learned potential PET-MAD, with every mass set to 25 u, under restraints that keep the channel whole, its back bonds free of anions, the anions apart and the film unpolarised. Then r²SCAN relaxed it for up to about eight steps at one k-point, with the channel's inner planes held, and lined up the two sides by the potentials at their atoms. The insulator's edges are medians over 6 cells of the glass alone, which PET-MAD quenched and r²SCAN relaxed. They are from PBE0 with 1/ε∞ of exact exchange, in one snapshot of PET-MAD's zero-point and 300 K vibrations. The channel's edges are HSE06's at r²SCAN's lattice, with the valence edge raised as spin–orbit coupling raises r²SCAN's. The code is our DFT code, but for the channel's lattice and spin–orbit shift and the glass's ε∞, which are VASP's.", "check_against_measurements": {"summary": "This method failed its check, against internal photoemission from one group on 12 channels and photoemission from seven groups on silicon. Between channels, a change in the insulator's conduction edge over the channel's valence edge was 0.68 eV off (root mean square), where 0.5 was allowed and predicting no change gives 0.70. A change of insulator was 0.69 eV off for electrons, against 0.64, and 0.87 for holes, against 0.92. Without silica, both were about twice as far off as predicting no change. Against internal photoemission, the conduction edges of insulators other than silica lay 0.5 eV too low on silicon, on average, and 0.5 eV too high on germanium. Barriers for holes were 0.7 eV too high on average, and Al₂O₃'s and HfO₂'s on silicon 0.9 to 2.3 eV too high. Nine of the alloy channels weren't compared, SiGe among them. The channel's gap, which the barrier for electrons subtracts, is unchecked, as are the density, the permittivity and the bonds.", "properties": {}}, "caveats": ["The potential feels no long-range field, and it sets where the ions near the interface end up, and so the interface's dipole. Melting eight pairs again in r²SCAN moved their mean barriers by up to 0.7 eV, and the standard errors leave that out.", "A stack has a gap if r²SCAN gives it over 0.3 eV at its one k-point. The others are averaged in, and the mean is unsound if they are the majority.", "By our own rule, a cell is partly crystallised if its cations' strongest Bragg peak is over half a perfect crystal's. Glassy ones have 0.15 to 0.4 of it, and some lie between.", "The hybrid's gaps of these glasses can miss those of real films by about 2 eV either way. Silica's is 9.9 eV against a measured 8.9 (Afanas'ev and Stesmans, 2000)."], "this_stack": {"electron_barrier_ev": 1.607, "hole_barrier_ev": 2.348, "r2scan_gap_at_one_k_point_ev": 1.158}, "mean_of_all_stacks": {"electron_barrier_ev": 1.39, "hole_barrier_ev": 2.564, "percent_with_a_gap": 90.0}, "partly_crystallised": false, "strongest_bragg_peak_of_the_cations": 0.147, "mean_atom_of_the_channel_faces": {"bonds_to_insulator_anions": 2.0, "bonds_to_insulator_cations": 0.0, "bonds_along_the_face": 0.0, "share_with_under_four_bonds": 0.0}, "largest_force_left_ev_angstrom": 0.228, "quench_ps": 13.8, "structure_from_learned_potential": {"lattice_angstrom": [[10.88, 0.0, 0.0], [0.0, 10.88, 0.0], [0.0, 0.0, 37.438]], "sites_fractional": [["Si", 0.0196, 0.0252, 0.3632], ["Si", 0.2365, 0.2329, 0.3603], ["Si", 0.9732, 0.4853, 0.3653], ["Si", 0.2756, 0.7665, 0.3649], ["Si", 0.4793, 0.9856, 0.3644], ["Si", 0.7693, 0.2726, 0.3647], ["Si", 0.523, 0.5274, 0.366], ["Si", 0.733, 0.7314, 0.3619], ["Si", 0.1234, 0.3821, 0.3287], ["Si", 0.3772, 0.1237, 0.3255], ["Si", 0.1249, 0.8725, 0.3291], ["Si", 0.3795, 0.6262, 0.3277], ["Si", 0.6248, 0.3788, 0.3292], ["Si", 0.8736, 0.129, 0.3278], ["Si", 0.6242, 0.8776, 0.328], ["Si", 0.8723, 0.6227, 0.3262], ["Si", 0.0013, 0.2526, 0.2912], ["Si", 0.2486, 0.9974, 0.2906], ["Si", 0.0004, 0.7496, 0.2915], ["Si", 0.251, 0.5023, 0.2916], ["Si", 0.5029, 0.2529, 0.2914], ["Si", 0.7501, 0.0015, 0.2915], ["Si", 0.5009, 0.7524, 0.2906], ["Si", 0.748, 0.4981, 0.2903], ["Si", 0.125, 0.125, 0.2543], ["Si", 0.375, 0.375, 0.2543], ["Si", 0.125, 0.625, 0.2543], ["Si", 0.375, 0.875, 0.2543], ["Si", 0.625, 0.125, 0.2543], ["Si", 0.875, 0.375, 0.2543], ["Si", 0.625, 0.625, 0.2543], ["Si", 0.875, 0.875, 0.2543], ["Si", 0.0, 0.0, 0.218], ["Si", 0.25, 0.25, 0.218], ["Si", 0.0, 0.5, 0.218], ["Si", 0.25, 0.75, 0.218], ["Si", 0.5, 0.0, 0.218], ["Si", 0.75, 0.25, 0.218], ["Si", 0.5, 0.5, 0.218], ["Si", 0.75, 0.75, 0.218], ["Si", 0.125, 0.375, 0.1816], ["Si", 0.375, 0.125, 0.1816], ["Si", 0.125, 0.875, 0.1816], ["Si", 0.375, 0.625, 0.1816], ["Si", 0.625, 0.375, 0.1816], ["Si", 0.875, 0.125, 0.1816], ["Si", 0.625, 0.875, 0.1816], ["Si", 0.875, 0.625, 0.1816], ["Si", 0.0, 0.25, 0.1453], ["Si", 0.25, 0.0, 0.1453], ["Si", 0.0, 0.75, 0.1453], ["Si", 0.25, 0.5, 0.1453], ["Si", 0.5, 0.25, 0.1453], ["Si", 0.75, 0.0, 0.1453], ["Si", 0.5, 0.75, 0.1453], ["Si", 0.75, 0.5, 0.1453], ["Si", 0.125, 0.125, 0.109], ["Si", 0.375, 0.375, 0.109], ["Si", 0.125, 0.625, 0.109], ["Si", 0.375, 0.875, 0.109], ["Si", 0.625, 0.125, 0.109], ["Si", 0.875, 0.375, 0.109], ["Si", 0.625, 0.625, 0.109], ["Si", 0.875, 0.875, 0.109], ["Si", 0.0001, 0.0047, 0.0715], ["Si", 0.2457, 0.249, 0.0711], ["Si", 0.0009, 0.502, 0.0734], ["Si", 0.2523, 0.7492, 0.0707], ["Si", 0.4986, 0.9986, 0.0714], ["Si", 0.7463, 0.2509, 0.0731], ["Si", 0.4953, 0.5033, 0.0727], ["Si", 0.7516, 0.749, 0.0739], ["Si", 0.1166, 0.3797, 0.035], ["Si", 0.3735, 0.1233, 0.0343], ["Si", 0.1254, 0.876, 0.0353], ["Si", 0.3764, 0.623, 0.0324], ["Si", 0.6178, 0.3739, 0.0377], ["Si", 0.871, 0.1344, 0.0352], ["Si", 0.6258, 0.8668, 0.0369], ["Si", 0.882, 0.6307, 0.0376], ["Si", 0.9537, 0.2977, 0.9994], ["Si", 0.2461, 0.9988, 0.9976], ["Si", 0.9833, 0.7723, 0.9983], ["Si", 0.2606, 0.4795, 0.9977], ["Si", 0.4784, 0.27, 0.9991], ["Si", 0.7669, 0.9802, 0.0033], ["Si", 0.5389, 0.7147, 0.998], ["Si", 0.7471, 0.5058, 0.0067], ["O", 0.2007, 0.0248, 0.5398], ["B", 0.8967, 0.7736, 0.852], ["Ba", 0.7784, 0.8605, 0.541], ["O", 0.7755, 0.3699, 0.6627], ["O", 0.5596, 0.4555, 0.9058], ["Ba", 0.5847, 0.467, 0.6989], ["O", 0.5115, 0.0383, 0.4036], ["Ba", 0.046, 0.044, 0.598], ["O", 0.7998, 0.7903, 0.3956], ["O", 0.7028, 0.0184, 0.8863], ["O", 0.2408, 0.7176, 0.4046], ["O", 0.1266, 0.9256, 0.8306], ["O", 0.7661, 0.591, 0.6696], ["O", 0.8456, 0.7616, 0.4752], ["O", 0.3249, 0.3311, 0.8505], ["O", 0.8469, 0.463, 0.5273], ["O", 0.3678, 0.3723, 0.9922], ["O", 0.9886, 0.9876, 0.4039], ["B", 0.4032, 0.8552, 0.9448], ["O", 0.1908, 0.9183, 0.4834], ["Ba", 0.2425, 0.2843, 0.5408], ["O", 0.9794, 0.8918, 0.6647], ["O", 0.3744, 0.8787, 0.3744], ["Ba", 0.1339, 0.9222, 0.9041], ["Ba", 0.6927, 0.1641, 0.633], ["O", 0.3105, 0.4903, 0.807], ["B", 0.2265, 0.0202, 0.5037], ["Ba", 0.829, 0.4645, 0.4601], ["B", 0.1048, 0.1707, 0.9503], ["O", 0.9457, 0.7607, 0.577], ["O", 0.13, 0.128, 0.3686], ["O", 0.643, 0.8484, 0.4732], ["Ba", 0.2109, 0.4521, 0.7437], ["Ba", 0.8202, 0.2336, 0.5386], ["B", 0.917, 0.9664, 0.6893], ["O", 0.3125, 0.8841, 0.7973], ["Ba", 0.4421, 0.9556, 0.5621], ["Ba", 0.2342, 0.8678, 0.6588], ["O", 0.0396, 0.267, 0.5751], ["O", 0.6035, 0.788, 0.5815], ["O", 0.2056, 0.6437, 0.6915], ["Ba", 0.3452, 0.3506, 0.9184], ["O", 0.0173, 0.7341, 0.9584], ["O", 0.0026, 0.3204, 0.7366], ["O", 0.5229, 0.2329, 0.96], ["B", 0.0371, 0.2386, 0.7633], ["O", 0.8068, 0.8732, 0.8517], ["O", 0.8733, 0.3772, 0.3757], ["Ba", 0.1112, 0.2005, 0.8443], ["O", 0.1438, 0.0853, 0.9758], ["O", 0.3369, 0.4689, 0.6831], ["Ba", 0.1497, 0.7799, 0.5423], ["O", 0.8447, 0.4017, 0.9853], ["Ba", 0.009, 0.768, 0.4274], ["O", 0.6268, 0.6334, 0.3759], ["B", 0.7207, 0.7464, 0.4719], ["O", 0.5469, 0.1238, 0.7887], ["O", 0.863, 0.0754, 0.6776], ["Ba", 0.8742, 0.4745, 0.7859], ["O", 0.403, 0.6685, 0.6638], ["Ba", 0.2377, 0.4763, 0.4228], ["Ba", 0.157, 0.6841, 0.8151], ["B", 0.2468, 0.9541, 0.8213], ["O", 0.4996, 0.7797, 0.9593], ["O", 0.6516, 0.6113, 0.9862], ["O", 0.6697, 0.4049, 0.7591], ["Ba", 0.9921, 0.5069, 0.5762], ["Ba", 0.3588, 0.0828, 0.7568], ["O", 0.1608, 0.2119, 0.7686], ["Ba", 0.2517, 0.0307, 0.426], ["O", 0.0044, 0.2471, 0.9599], ["O", 0.8711, 0.8743, 0.993], ["O", 0.6675, 0.6307, 0.4705], ["O", 0.1538, 0.1761, 0.9179], ["B", 0.3149, 0.5952, 0.6791], ["O", 0.3223, 0.9093, 0.9701], ["B", 0.8293, 0.4854, 0.6591], ["Ba", 0.7118, 0.1797, 0.7372], ["Ba", 0.9785, 0.6796, 0.7032], ["O", 0.4705, 0.1729, 0.5906], ["O", 0.3005, 0.0551, 0.8368], ["O", 0.7151, 0.0165, 0.965], ["Ba", 0.4559, 0.7084, 0.4542], ["O", 0.7137, 0.3042, 0.8575], ["Ba", 0.3581, 0.2545, 0.6498], ["B", 0.276, 0.4432, 0.84], ["O", 0.2937, 0.1149, 0.4883], ["B", 0.8132, 0.99, 0.8711], ["O", 0.9313, 0.381, 0.8601], ["O", 0.2889, 0.2633, 0.3998], ["B", 0.6594, 0.5116, 0.909], ["O", 0.6661, 0.3192, 0.4836], ["O", 0.0467, 0.5939, 0.7615], ["O", 0.9486, 0.1945, 0.7866], ["Ba", 0.744, 0.9943, 0.424], ["O", 0.9087, 0.711, 0.8212], ["O", 0.9622, 0.7579, 0.8827], ["Ba", 0.4294, 0.6402, 0.5967], ["O", 0.3873, 0.8708, 0.9102], ["O", 0.919, 0.0527, 0.8729], ["B", 0.5137, 0.2892, 0.5808], ["B", 0.823, 0.3406, 0.8589], ["O", 0.811, 0.0431, 0.5828], ["O", 0.7189, 0.2211, 0.4018], ["Ba", 0.7936, 0.7872, 0.6268], ["Ba", 0.0092, 0.2671, 0.6696], ["O", 0.0151, 0.5384, 0.4038], ["Ba", 0.5193, 0.2703, 0.4364], ["O", 0.6379, 0.3086, 0.5768], ["O", 0.904, 0.9266, 0.7242], ["O", 0.4671, 0.4872, 0.4041], ["Ba", 0.932, 0.9529, 0.7909], ["O", 0.3767, 0.6662, 0.5209], ["O", 0.2887, 0.8335, 0.5957], ["O", 0.2058, 0.5353, 0.5356], ["O", 0.1884, 0.1096, 0.6539], ["O", 0.7625, 0.5644, 0.9117], ["Ba", 0.728, 0.2051, 0.9292], ["Ba", 0.528, 0.3456, 0.8121], ["Ba", 0.6062, 0.4856, 0.5273], ["Ba", 0.5156, 0.9701, 0.843], ["O", 0.1935, 0.5016, 0.8625], ["O", 0.4317, 0.3851, 0.5769], ["O", 0.3399, 0.4863, 0.4857], ["O", 0.2106, 0.5057, 0.9583], ["Ba", 0.0266, 0.5455, 0.9143], ["B", 0.3066, 0.5612, 0.5143], ["O", 0.949, 0.4971, 0.6476], ["Ba", 0.7551, 0.81, 0.929], ["O", 0.5298, 0.2046, 0.6932]]}, "structure_after_r2scan": {"lattice_angstrom": [[10.88, 0.0, 0.0], [0.0, 10.88, 0.0], [0.0, 0.0, 37.438]], "sites_fractional": [["Si", 0.0171, 0.0238, 0.3632], ["Si", 0.2343, 0.2303, 0.3604], ["Si", 0.974, 0.4813, 0.3637], ["Si", 0.2757, 0.7637, 0.3638], ["Si", 0.4795, 0.9826, 0.3633], ["Si", 0.7676, 0.271, 0.3638], ["Si", 0.5221, 0.5254, 0.3649], ["Si", 0.7314, 0.7298, 0.3613], ["Si", 0.1246, 0.38, 0.3281], ["Si", 0.3761, 0.1227, 0.3256], ["Si", 0.1236, 0.8715, 0.3292], ["Si", 0.3792, 0.6245, 0.327], ["Si", 0.6238, 0.3774, 0.3287], ["Si", 0.8721, 0.1267, 0.3275], ["Si", 0.6246, 0.8766, 0.3274], ["Si", 0.8719, 0.6215, 0.3261], ["Si", 0.0006, 0.2509, 0.291], ["Si", 0.2477, 0.9964, 0.2906], ["Si", 0.9997, 0.7489, 0.2913], ["Si", 0.2507, 0.5013, 0.291], ["Si", 0.5016, 0.2516, 0.2911], ["Si", 0.7497, 0.0005, 0.2909], ["Si", 0.5006, 0.7518, 0.2903], ["Si", 0.7475, 0.4973, 0.2901], ["Si", 0.125, 0.125, 0.2543], ["Si", 0.375, 0.375, 0.2543], ["Si", 0.125, 0.625, 0.2543], ["Si", 0.375, 0.875, 0.2543], ["Si", 0.625, 0.125, 0.2543], ["Si", 0.875, 0.375, 0.2543], ["Si", 0.625, 0.625, 0.2543], ["Si", 0.875, 0.875, 0.2543], ["Si", 0.0, 0.0, 0.218], ["Si", 0.25, 0.25, 0.218], ["Si", 0.0, 0.5, 0.218], ["Si", 0.25, 0.75, 0.218], ["Si", 0.5, 0.0, 0.218], ["Si", 0.75, 0.25, 0.218], ["Si", 0.5, 0.5, 0.218], ["Si", 0.75, 0.75, 0.218], ["Si", 0.125, 0.375, 0.1816], ["Si", 0.375, 0.125, 0.1816], ["Si", 0.125, 0.875, 0.1816], ["Si", 0.375, 0.625, 0.1816], ["Si", 0.625, 0.375, 0.1816], ["Si", 0.875, 0.125, 0.1816], ["Si", 0.625, 0.875, 0.1816], ["Si", 0.875, 0.625, 0.1816], ["Si", 0.0, 0.25, 0.1453], ["Si", 0.25, 0.0, 0.1453], ["Si", 0.0, 0.75, 0.1453], ["Si", 0.25, 0.5, 0.1453], ["Si", 0.5, 0.25, 0.1453], ["Si", 0.75, 0.0, 0.1453], ["Si", 0.5, 0.75, 0.1453], ["Si", 0.75, 0.5, 0.1453], ["Si", 0.125, 0.125, 0.109], ["Si", 0.375, 0.375, 0.109], ["Si", 0.125, 0.625, 0.109], ["Si", 0.375, 0.875, 0.109], ["Si", 0.625, 0.125, 0.109], ["Si", 0.875, 0.375, 0.109], ["Si", 0.625, 0.625, 0.109], ["Si", 0.875, 0.875, 0.109], ["Si", 0.0013, 0.0035, 0.0711], ["Si", 0.2489, 0.2478, 0.0707], ["Si", 0.0026, 0.5006, 0.0738], ["Si", 0.2536, 0.7494, 0.0707], ["Si", 0.4982, 0.9986, 0.0715], ["Si", 0.7475, 0.2501, 0.0733], ["Si", 0.4964, 0.502, 0.0729], ["Si", 0.7521, 0.7482, 0.0748], ["Si", 0.1212, 0.3811, 0.0352], ["Si", 0.3794, 0.1254, 0.0328], ["Si", 0.1283, 0.8759, 0.0346], ["Si", 0.3789, 0.6227, 0.0327], ["Si", 0.6197, 0.3736, 0.0382], ["Si", 0.8713, 0.1341, 0.035], ["Si", 0.6262, 0.8654, 0.0383], ["Si", 0.8827, 0.6302, 0.0391], ["Si", 0.9591, 0.2981, 0.0005], ["Si", 0.2512, 0.9994, 0.9974], ["Si", 0.9812, 0.7693, 0.9998], ["Si", 0.265, 0.4806, 0.9975], ["Si", 0.4857, 0.2746, 0.9974], ["Si", 0.7645, 0.9771, 0.0043], ["Si", 0.5444, 0.7122, 0.9994], ["Si", 0.7508, 0.5043, 0.008], ["O", 0.2457, 0.0105, 0.5397], ["B", 0.9326, 0.7891, 0.8514], ["Ba", 0.805, 0.8374, 0.5366], ["O", 0.7967, 0.3464, 0.6669], ["O", 0.5574, 0.4863, 0.8866], ["Ba", 0.6083, 0.4709, 0.6986], ["O", 0.5124, 0.0336, 0.4029], ["Ba", 0.0742, 0.0364, 0.5966], ["O", 0.7965, 0.7888, 0.3955], ["O", 0.7335, 0.0039, 0.8882], ["O", 0.2414, 0.713, 0.4034], ["O", 0.1411, 0.9371, 0.8221], ["O", 0.7971, 0.569, 0.666], ["O", 0.8554, 0.7277, 0.473], ["O", 0.3311, 0.329, 0.8484], ["O", 0.8663, 0.4378, 0.5212], ["O", 0.3695, 0.3713, 0.991], ["O", 0.9846, 0.9867, 0.404], ["B", 0.4185, 0.8577, 0.9464], ["O", 0.2113, 0.9081, 0.4834], ["Ba", 0.2724, 0.2707, 0.5385], ["O", 0.0281, 0.8624, 0.6559], ["O", 0.3759, 0.8746, 0.3735], ["Ba", 0.1634, 0.9356, 0.9056], ["Ba", 0.7372, 0.143, 0.6287], ["O", 0.3266, 0.4971, 0.8076], ["B", 0.2562, 0.0082, 0.5028], ["Ba", 0.8309, 0.443, 0.4536], ["B", 0.1165, 0.1803, 0.9505], ["O", 0.9668, 0.7297, 0.5723], ["O", 0.1258, 0.1279, 0.3689], ["O", 0.659, 0.8288, 0.4715], ["Ba", 0.2337, 0.451, 0.7449], ["Ba", 0.8452, 0.2108, 0.5321], ["B", 0.965, 0.9381, 0.68], ["O", 0.3525, 0.9119, 0.8037], ["Ba", 0.4764, 0.9423, 0.5623], ["Ba", 0.275, 0.8606, 0.6588], ["O", 0.061, 0.2459, 0.567], ["O", 0.633, 0.7652, 0.5789], ["O", 0.2421, 0.637, 0.6898], ["Ba", 0.3583, 0.3665, 0.9169], ["O", 0.0031, 0.722, 0.9599], ["O", 0.0114, 0.3319, 0.7407], ["O", 0.5387, 0.2503, 0.958], ["B", 0.0483, 0.2386, 0.7639], ["O", 0.861, 0.8989, 0.8479], ["O", 0.873, 0.3746, 0.3745], ["Ba", 0.1185, 0.1987, 0.8445], ["O", 0.1525, 0.0823, 0.9731], ["O", 0.3631, 0.4549, 0.6839], ["Ba", 0.1793, 0.7667, 0.5429], ["O", 0.8497, 0.4016, 0.9866], ["Ba", 0.009, 0.7608, 0.4244], ["O", 0.6243, 0.6326, 0.3754], ["B", 0.7301, 0.7222, 0.4692], ["O", 0.5599, 0.1536, 0.7941], ["O", 0.9132, 0.0465, 0.6676], ["Ba", 0.8995, 0.5025, 0.7877], ["O", 0.4446, 0.6479, 0.6641], ["Ba", 0.2381, 0.4726, 0.4224], ["Ba", 0.1881, 0.6951, 0.8162], ["B", 0.2651, 0.9637, 0.8255], ["O", 0.5074, 0.7755, 0.9607], ["O", 0.6559, 0.609, 0.9869], ["O", 0.6902, 0.4279, 0.7621], ["Ba", 0.0079, 0.4815, 0.572], ["Ba", 0.3879, 0.1017, 0.7554], ["O", 0.1733, 0.2167, 0.7683], ["Ba", 0.2525, 0.0203, 0.4246], ["O", 0.0115, 0.249, 0.961], ["O", 0.8741, 0.8765, 0.9942], ["O", 0.6707, 0.6095, 0.4669], ["O", 0.1717, 0.2008, 0.9196], ["B", 0.3493, 0.5812, 0.6787], ["O", 0.3302, 0.9071, 0.9711], ["B", 0.8554, 0.4569, 0.659], ["Ba", 0.7262, 0.2064, 0.7445], ["Ba", 0.0133, 0.6585, 0.6977], ["O", 0.5129, 0.1545, 0.5943], ["O", 0.2964, 0.0407, 0.8535], ["O", 0.7066, 0.0057, 0.966], ["Ba", 0.4646, 0.6995, 0.4519], ["O", 0.7276, 0.288, 0.8631], ["Ba", 0.394, 0.2411, 0.6518], ["B", 0.2863, 0.4437, 0.8394], ["O", 0.3137, 0.1058, 0.4853], ["B", 0.8493, 0.9957, 0.8742], ["O", 0.9359, 0.3833, 0.8542], ["O", 0.2857, 0.2592, 0.4002], ["B", 0.661, 0.5217, 0.8975], ["O", 0.6725, 0.2932, 0.4827], ["O", 0.0797, 0.6092, 0.761], ["O", 0.9614, 0.1747, 0.7834], ["Ba", 0.7415, 0.9935, 0.4233], ["O", 0.938, 0.7178, 0.8217], ["O", 0.9915, 0.7664, 0.8828], ["Ba", 0.4559, 0.6209, 0.5949], ["O", 0.4114, 0.8822, 0.9121], ["O", 0.9463, 0.064, 0.8846], ["B", 0.5503, 0.2702, 0.5818], ["B", 0.8322, 0.3337, 0.8586], ["O", 0.8401, 0.0224, 0.5789], ["O", 0.7176, 0.2228, 0.4016], ["Ba", 0.8236, 0.7665, 0.6228], ["Ba", 0.0391, 0.2459, 0.6759], ["O", 0.017, 0.5321, 0.4025], ["Ba", 0.5126, 0.263, 0.4367], ["O", 0.6735, 0.2916, 0.5759], ["O", 0.949, 0.8967, 0.7144], ["O", 0.4663, 0.4832, 0.403], ["Ba", 0.9581, 0.9343, 0.7811], ["O", 0.3975, 0.6481, 0.5188], ["O", 0.3242, 0.8174, 0.596], ["O", 0.2315, 0.5206, 0.5387], ["O", 0.2186, 0.103, 0.6552], ["O", 0.766, 0.5589, 0.9071], ["Ba", 0.7554, 0.1921, 0.9325], ["Ba", 0.546, 0.3755, 0.8166], ["Ba", 0.6293, 0.4652, 0.5255], ["Ba", 0.5265, 0.004, 0.8495], ["O", 0.2053, 0.5031, 0.8621], ["O", 0.4644, 0.3626, 0.5775], ["O", 0.3458, 0.4665, 0.4853], ["O", 0.2182, 0.5126, 0.958], ["Ba", 0.0361, 0.5475, 0.9136], ["B", 0.3247, 0.544, 0.5142], ["O", 0.9747, 0.4588, 0.6465], ["Ba", 0.7702, 0.8037, 0.9304], ["O", 0.529, 0.2008, 0.7058]]}, "definitions": "The barrier for holes is the channel's valence edge less the insulator's, and that for electrons is the insulator's conduction edge less the channel's. By our own rule, the glass's valence edge passes over one filled level for every 20 anions, which in oxides usually puts it 0.2 to 0.7 eV under the highest, and with nitrogen can put it further. Its conduction edge passes over up to as many empty levels that are spread over fewer than ten atoms.", "run_times": ["r²SCAN and HSE06 on the channel's crystal in our DFT code (8 atoms): 26 s on 16 vCPUs (Intel Xeon).", "melt, quench and vibrations of the glass with PET-MAD, 6 runs (101 atoms): 914 to 1,956 s each on 4 vCPUs (AMD EPYC, Intel Xeon).", "r²SCAN relaxation of the glass in our DFT code, 6 runs (101 atoms): 551 to 1,514 s each on 16 vCPUs (Intel Xeon).", "levels of the glass in our DFT code, once with HSE06 and twice with dielectric-dependent PBE0, 6 runs (101 atoms): 337 to 526 s each on 16 vCPUs (Intel Xeon).", "melt and quench of the insulator on the channel with PET-MAD, 10 runs (218 atoms): 871 to 1,357 s each on 16 vCPUs (AMD EPYC).", "r²SCAN relaxation of the stack in our DFT code, 10 runs (218 atoms): 170 to 433 s each on 16 vCPUs (AMD EPYC, Intel Xeon)."]}